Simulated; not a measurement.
{"material": "amorphous Ge₄₆Ga₁₂Sb₁₁Se₃₁", "nominal_atomic_percent": {"Ga": 12.0, "Ge": 46.0, "Sb": 11.0, "Se": 31.0}, "how_its_cells_were_made": "A learned potential (a NEP) cooled 6 melts of about 100 atoms (starting temperature 1200 K) at 0.7 K/ps, under 0.3 GPa, and another, PET-MAD, annealed them. VASP, in r²SCAN+rVV10 without spin, then relaxed each glass's atoms and volume at 0 K. The melts were cooled under a load, which was chosen to bring six trial glasses near their measured densities. So fast a quench leaves more disorder than a real glass has, and the composition may really crystallise or unmix.", "cell": "Number 2 of 6. One cell's values scatter about the glass's.", "atoms_in_the_cell": {"Ga": 13, "Ge": 47, "Sb": 11, "Se": 32}, "structure": {"method": "A learned potential's quench, last relaxed in r²SCAN+rVV10 by our DFT code.", "cubic_cell_side_angstrom": 13.885, "positions_angstrom": {"Ga": [[10.3, 12.53, 9.94], [12.96, 0.14, 5.02], [11.44, 3.33, 5.88], [11.67, 7.65, 10.61], [10.05, 3.38, 9.63], [3.0, 12.21, 4.72], [0.38, 7.75, 3.97], [11.37, 6.19, 3.03], [10.75, 2.27, 3.0], [6.19, 4.61, 10.22], [13.16, 7.99, 0.17], [12.83, 0.31, 11.15], [5.91, 11.1, 2.8]], "Ge": [[1.43, 6.13, 5.58], [6.41, 0.33, 3.85], [8.68, 0.27, 0.01], [3.2, 9.82, 4.83], [11.32, 9.34, 1.02], [11.51, 12.79, 3.34], [3.11, 13.5, 10.76], [8.66, 6.32, 12.84], [6.81, 3.11, 0.83], [11.76, 11.05, 11.25], [3.06, 3.85, 12.44], [5.53, 2.65, 4.3], [4.37, 4.89, 4.36], [9.97, 8.12, 2.65], [1.53, 9.49, 10.9], [4.84, 7.59, 11.45], [2.66, 2.81, 2.51], [1.3, 9.32, 13.4], [12.24, 0.23, 7.39], [7.76, 3.53, 8.65], [7.69, 9.52, 9.94], [5.08, 13.68, 13.53], [10.19, 10.1, 12.91], [4.23, 10.53, 8.0], [4.92, 4.44, 0.1], [2.59, 7.28, 10.49], [2.8, 5.72, 8.66], [8.03, 4.72, 2.28], [6.18, 7.24, 6.71], [7.7, 5.2, 6.73], [2.34, 10.78, 1.38], [10.41, 9.52, 4.65], [8.4, 11.82, 12.95], [7.62, 3.91, 4.62], [3.75, 6.58, 6.54], [6.25, 5.8, 12.41], [2.93, 0.49, 7.2], [5.65, 9.72, 4.74], [5.93, 11.36, 13.17], [6.71, 0.74, 1.4], [1.64, 2.03, 13.25], [1.66, 1.3, 9.34], [9.36, 8.28, 11.51], [3.44, 11.04, 10.28], [5.5, 9.96, 11.22], [1.63, 5.93, 12.27], [9.83, 6.47, 6.92]], "Sb": [[3.77, 3.51, 9.86], [2.43, 13.33, 13.38], [9.21, 11.93, 4.47], [13.06, 11.0, 2.18], [10.24, 4.1, 12.25], [13.05, 9.95, 4.84], [6.72, 9.86, 7.19], [7.98, 2.45, 12.42], [4.7, 2.55, 6.85], [13.15, 9.57, 9.5], [7.81, 7.24, 1.37]], "Se": [[2.69, 7.4, 13.84], [11.71, 5.71, 5.47], [10.4, 4.29, 1.78], [6.19, 6.95, 9.39], [12.88, 2.46, 4.14], [5.3, 0.62, 11.25], [10.65, 5.86, 9.05], [6.36, 7.53, 4.16], [10.55, 0.85, 10.9], [2.09, 3.83, 4.81], [9.9, 8.83, 6.92], [4.93, 9.9, 0.94], [13.78, 13.22, 9.03], [2.52, 9.02, 7.0], [8.19, 11.36, 2.15], [2.5, 8.52, 3.0], [0.1, 2.38, 11.45], [4.37, 13.06, 2.92], [8.0, 12.05, 10.5], [6.86, 1.47, 7.84], [9.38, 2.21, 5.04], [13.18, 12.4, 12.66], [0.51, 2.84, 1.26], [12.03, 2.62, 8.08], [0.56, 5.61, 7.74], [3.55, 5.18, 2.02], [10.3, 12.81, 7.56], [10.89, 0.44, 1.45], [4.59, 12.59, 6.64], [1.58, 0.25, 4.99], [12.96, 6.2, 12.38], [13.61, 6.35, 2.1]]}}, "density": {"method": "The volume that VASP's r²SCAN+rVV10 gave after the learned potential's quench.", "known_error": "It was about 4% under the measured density in 32 chalcogenide glasses and films.", "g_per_cm3": 5.08}, "thermal_conductivity": {"method": "Calculated by the harmonic theory of Allen and Feldman, in r²SCAN+rVV10 without spin, by our plane-wave PAW DFT code. That relaxed the cell's atoms again at its volume, to 0.003 eV/Å, and found its force constants by perturbation theory, at 420 eV and Γ. They were interpolated to 4×4×4 wavevectors, with the long-ranged forces of the Born charges. A mode's diffusivity sums its couplings to the others by the heat flux, and we gave that sum's delta function a Gaussian's standard deviation of 0.47 meV, which is four spacings of the lower half of the modes. The modes have Bose–Einstein statistics, and the structure is frozen at every temperature. Anharmonicity, the long free paths of sound waves, any electrons' heat and a film's interfaces are left out.", "known_error": "It usually reads low, and it failed its check on changes. For about 35 chalcogenide glasses and films at room temperature, it gave a median of about 0.75 of the measured value, and 0.6 to 1.15 for eight in ten. Most bulk selenides read about 0.7, as did Ge₂Sb₂Te₅, the best-measured film, while one laboratory's films and two Te-rich glasses mostly read high. It followed the changes among bulk Ge–Ga–Se glasses, but among like tellurides it did worse than assuming none. Other temperatures are unchecked, and many such glasses soften or crystallise below 600 K.", "at_300_k_w_per_m_k": 0.226, "along_x_y_and_z_at_300_k_w_per_m_k": [0.224, 0.211, 0.242], "by_temperature_w_per_m_k": {"100 K": 0.196, "150 K": 0.213, "200 K": 0.22, "250 K": 0.224, "300 K": 0.226, "400 K": 0.228, "500 K": 0.229, "600 K": 0.23}}, "dielectric_response": {"method": "Perturbation theory in r²SCAN+rVV10 by our DFT code, on one shifted k-point, with the ions' part from the harmonic modes at Γ. One soft mode can dominate that part in a cell.", "known_error": "These weren't checked against measurements, and defect levels in a quenched cell's gap can inflate them. In 99 chalcogenide cells the electronic constant was a median 6% above that of a method in VASP, and the static one 9%. In this cell, the program warned that the k-points may be too few for this response.", "electronic_dielectric_constant": 17.1, "static_dielectric_constant": 25.0, "mean_born_charges_e": {"Ga": 2.33, "Ge": 0.91, "Sb": 0.05, "Se": -2.3}}, "run_times": ["r²SCAN+rVV10 relaxation, perturbation theory with a field and Allen–Feldman sums in our DFT code (103 atoms): 3,239 s on 16 vCPUs (AMD EPYC)."]}